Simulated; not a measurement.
{"formula": "CaYIn", "space_group": "P6_3/mmc", "property": "optical response and colour of a metal", "method": {"name": "r²SCAN", "program": "dft", "known_error": "In our tests on 21 metals, its reflectance near 633 nm missed the measured one by 4 percentage points in the median, but by 19 to 28 in copper, TiN and AuAl₂, and in an earlier test by 38 in VN."}, "notes": ["The spectrum is that of independent particles, without local fields or spin–orbit coupling. The free electrons' damping isn't calculated, but taken as 0.1 eV. The transitions between bands are smeared by 0.1 eV, and their lifetimes, which would smooth peaks and dips, are left out.", "A reflectance is a flat surface's at normal incidence, and the colour is that of its mirror reflection in daylight. They and ε are means over polarisations. The film is free-standing and has that mean ε, and the sunlight is AM1.5G. The sphere is far smaller than the wavelength, and a value for a range is a mean over photon energy. The dip is the lowest clear local minimum from 390 to 750 nm, and its place is only rough.", "The lowest plasmon is taken as the first energy at which ε₁ rises through zero with an ε₂ under 2, or under 5 if that zero is sharp. The strongest peak of energy loss can lie far higher. Over 8 eV ε₁ often grazes zero, so the plasmon can be many eV wide, and another zero could have counted. Its energy hasn't been tested against measurement."], "values": {"unscreened_plasma_energy_of_free_electrons_eV": 1.68, "least_unscreened_plasma_energy_over_polarisations_eV": 1.54, "polarisation_of_plasmon_and_onset": "along c", "lowest_plasmon_eV": 11.79, "interband_onset_eV": null, "reflectance_percent": {"450 nm": 45, "550 nm": 50, "633 nm": 62, "650 nm": 61}, "permittivity_at_633_nm": {"ε1": -8.2, "ε2": 19}, "dip_in_reflectance": {"wavelength_nm": 700, "reflectance_percent": 58}, "interband_ε2": {"0.5 eV": 16, "0.75 eV": 21, "1 eV": 28, "1.25 eV": 34, "1.5 eV": 35, "2 eV": 17, "3 eV": 10, "5 eV": 5.8}, "plasmonic_quality_−ε1/ε2_at_633_nm": 0.43, "colour_CIELAB": {"L*": 77, "a*": 8, "b*": 7, "C*": 10}, "sunlight_absorbed_by_an_opaque_piece_percent": 45, "daylight_through_a_10_nm_film_percent": 34, "width_of_hyperbolic_range_eV": 0.0, "absorption_of_a_small_sphere_in_water_um2_per_um3": {"400 to 700 nm": 21, "700 to 1350 nm": 4.2}, "mean_interband_ε2_from_800_to_2500_nm": 28}, "structure": {"cell": {"a": 5.407, "c": 6.909}, "sites": [["Ca", "2a", 0, 0, 0], ["Y", "2c", "1/3", "2/3", 0.25], ["In", "2d", "1/3", "2/3", 0.75]], "relaxed_in": "r²SCAN", "starting_structure": "a calculated one from the Open Quantum Materials Database"}, "ground_state": {"method": "r²SCAN", "program": "dft", "energy_above_hull_meV_per_atom": 0, "magnetic_order": "none"}, "notes_on_the_results": {"notes": ["The free electrons' plasma energy is 1.68 eV (1.5 across c and 1.9 along c). The plasmon is given for light polarised along c, where the crystal conducts best. That polarisation's ε₁ first rises through zero at 0.26 eV, but with an ε₂ of 45 that is too damped to count as a plasmon. The lowest zero that is sharp, or has little loss, is the plasmon at 11.79 eV.", "Up to 8 eV, the mean ε₂ of the transitions between bands has local peaks of 44 at 1.4 eV and 7.9 at 5.9 eV. For light polarised along c, the ε₂ of the transitions between bands is already over 1 at 0.3 eV, the lowest energy that is looked at, so no onset is given. A clear window, in which it stays under 1 just above the plasmon, is looked for only where the plasmon lies under 5 eV.", "At 633 nm, depending on the polarisation, it reflects 65% across c and 57% along c, a contrast of 8 points.", "The absorption of a small sphere of it in water has no strong, clear peak between 0.5 and 5 eV, but rises to 77 μm² per μm³ by 5 eV. The sphere's plasmon needs ε₁ near −3.5 and a small ε₂.", "From 3.15 eV to 3.67 eV, ε₁ is negative for one polarisation and positive for another, and that is the widest of several such stretches. But to count as hyperbolic it has to be larger in size than ε₂ in both, and no such range is 0.05 eV wide. Within that stretch it comes nearest at 3.40 eV, where ε is −3.6 + 8.2i across c and 3.3 + 7.7i along c."]}, "run_times": {"this_property": ["r²SCAN single point with independent-particle optics (6 atoms, 448 k-points, 68 empty bands, k·p interpolation between the k-points): 11 min on 4 vCPUs (AMD EPYC)."]}}